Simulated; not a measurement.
{"formula": "BaTi10O20", "space_group": "P-1", "property": "relaxed structure and formation energy", "method": {"name": "r²SCAN+U (U = 1.4 eV on Ti)", "program": "dft", "known_error": "On oxides and halides with a U in our tests, it missed measured formation enthalpies by 0.03 eV per atom and volumes by 1% on average. Its competing phases and elements may have used any of our builds. Put on one zero, their energies agreed within 0.13 meV per atom in nine of ten, but about one magnetic run in fifty ended in another state."}, "notes": ["A learned potential took the relaxation's first steps, and DFT finished it. No distortion of lower symmetry was looked for, except any that an order of spins or orbitals brings, so the crystal may be unstable against one.", "The hull is built from a list of measured and predicted phases of these elements, in the same method. Most of those were relaxed by a learned potential and then loosely by DFT, which in a few left the potential's cell as it was.", "The energies of the metals with a U, and of O₂, F₂ and Cl₂, each have a shift that is fitted to measured formation enthalpies.", "A label such as Ti1 counts that element's sites, in the structure's order.", "The formation energy is relative to bcc Ba, Ti's fitted energy and O₂'s fitted energy.", "Our list of phases has no other structure of this formula, so none was compared.", "The relaxed crystal is itself among the listed phases, one from the Materials Project.", "In our tests on six oxides and oxyhalides of Ti or V with one d electron, the gap in r²SCAN with a U was 0.1 to 0.7 eV too narrow in three, but about 0.8 too wide in the three whose measured gaps are only 0.1 to 0.2 eV.", "r²SCAN+U can choose the wrong magnetic order, or give one to a crystal that really has none.", "A U can give moments to a compound with one d electron that really has none, as it does the metal SrVO₃, and VO₂, whose ions really pair."], "caution": "Some of these results are doubtful; see the notes after them.", "structure": {"cell": {"a": 8.441, "b": 10.354, "c": 10.372, "alpha": 88.41, "beta": 68.31, "gamma": 67.2}, "sites": [["Ba", "2i", 0.0015, 0.3004, 0.2927], ["Ti", "2i", 0.1788, 0.2141, 0.6827], ["Ti", "2i", 0.1799, 0.8092, 0.2805], ["Ti", "2i", 0.18, 0.6044, 0.0819], ["Ti", "2i", 0.1893, 0.3984, 0.8898], ["Ti", "2i", 0.1898, 1.0009, 0.4856], ["Ti", "2i", 0.4757, 0.4508, 0.2647], ["Ti", "2i", 0.4762, 0.05, 0.8672], ["Ti", "2i", 0.4819, 0.8449, 0.6637], ["Ti", "2i", 0.4913, 0.6403, 0.457], ["Ti", "2i", 0.4927, 0.2476, 0.0659], ["O", "2i", 0.0407, 0.6123, 0.9684], ["O", "2i", 0.0453, 0.0088, 0.3675], ["O", "2i", 0.0422, 0.4077, 0.7626], ["O", "2i", 0.0465, 0.2023, 0.5625], ["O", "2i", 0.0431, 0.8049, 0.1728], ["O", "2i", 0.2946, 0.4006, 0.0346], ["O", "2i", 0.2957, 0.7992, 0.4228], ["O", "2i", 0.3014, -0.0001, 0.6172], ["O", "2i", 0.3044, 0.191, 0.8107], ["O", "2i", 0.2968, 0.6063, 0.221], ["O", "2i", 0.3515, 0.524, 0.4781], ["O", "2i", 0.3547, 0.3112, 0.2664], ["O", "2i", 0.3603, 0.1189, 0.0639], ["O", "2i", 0.3656, 0.7162, 0.6642], ["O", "2i", 0.3657, 0.9173, 0.8623], ["O", "2i", 0.3647, 0.444, 0.7322], ["O", "2i", 0.3653, 0.0459, 0.3329], ["O", "2i", 0.3711, 0.2434, 0.5314], ["O", "2i", 0.368, 0.6458, 0.9383], ["O", "2i", 0.3736, 0.8437, 0.1349]], "relaxed_in": "r²SCAN+U (U = 1.4 eV on Ti)", "before_relaxation": {"source": "a calculated one from the Materials Project", "space_group": "P-1", "cell": {"a": 8.493, "b": 10.383, "c": 10.384, "alpha": 88.35, "beta": 67.93, "gamma": 67.78}, "sites": [["Ba", "2i", 0.0011, 0.2971, 0.2974], ["Ti", "2i", 0.1773, 0.2085, 0.685], ["Ti", "2i", 0.1785, 0.8086, 0.2864], ["Ti", "2i", 0.1802, 0.6059, 0.0853], ["Ti", "2i", 0.1858, 0.3975, 0.8912], ["Ti", "2i", 0.1895, 0.9983, 0.4875], ["Ti", "2i", 0.4724, 0.4487, 0.2678], ["Ti", "2i", 0.4782, 0.0461, 0.8672], ["Ti", "2i", 0.4779, 0.8455, 0.6665], ["Ti", "2i", 0.4953, 0.6429, 0.4581], ["Ti", "2i", 0.4958, 0.2447, 0.0599], ["O", "2i", 0.0459, 0.6071, 0.9625], ["O", "2i", 0.0466, 0.0098, 0.3655], ["O", "2i", 0.0475, 0.4102, 0.7663], ["O", "2i", 0.048, 0.2049, 0.5608], ["O", "2i", 0.0477, 0.8034, 0.1682], ["O", "2i", 0.2916, 0.3976, 0.0295], ["O", "2i", 0.2925, 0.7956, 0.4263], ["O", "2i", 0.2957, 0.0014, 0.6251], ["O", "2i", 0.2961, 0.1973, 0.8209], ["O", "2i", 0.2963, 0.6012, 0.2221], ["O", "2i", 0.3525, 0.5194, 0.474], ["O", "2i", 0.3548, 0.3157, 0.2689], ["O", "2i", 0.3574, 0.1179, 0.0694], ["O", "2i", 0.3602, 0.7144, 0.6667], ["O", "2i", 0.3606, 0.9147, 0.8677], ["O", "2i", 0.3702, 0.4443, 0.7372], ["O", "2i", 0.3731, 0.0409, 0.3342], ["O", "2i", 0.3743, 0.2391, 0.5337], ["O", "2i", 0.3751, 0.6371, 0.933], ["O", "2i", 0.375, 0.8414, 0.1371]]}}, "values": {"formation_energy_eV_per_atom": -3.305, "energy_above_hull_meV_per_atom": 11, "band_gap_eV": 0.58, "density_g_per_cm3": 4.04, "volume_Å3_per_atom": 12.41, "magnetic_order": "ferromagnetic", "kind_of_order_is_decided_in_this_method": false, "net_moment_μB_per_formula_unit": 2.0, "dimensions_of_bonding": 3, "is_polar": false, "nearest_neighbours_Å": {"Ti–O": 1.88, "Ba–O": 2.93}, "neighbours": {"Ba": "11 O at 2.93 to 3.36 Å [1 more O at 3.53 Å]", "Ti1, Ti2, Ti3, Ti5, Ti7, Ti8, Ti9 and Ti10": "6 O at 1.88 to 2.06 Å [TiO₆ octahedron, uneven bonds, angles 78 to 100°]", "Ti4 and Ti6": "6 O at 1.91 to 2.10 Å [TiO₆ octahedron, angles 79 to 104°]", "O1, O2, O3, O4, O11, O12, O13 and O14": "3 Ti at 1.91 to 2.10 Å and 1 Ba at 2.93 to 3.06 Å", "O5, O6, O7, O8, O10, O15, O18 and O20": "3 Ti at 1.89 to 2.06 Å", "O9 and O19": "3 Ti at 1.88 to 2.05 Å", "O16": "3 Ti (1 at 1.90, 1 at 1.95 and 1 at 2.04 Å) and 1 Ba at 3.29 Å", "O17": "3 Ti (1 at 1.92 and 2 at 2.03 Å) and 1 Ba at 3.34 Å"}, "shortest_distances_of_other_pairs_Å": {"Ti–Ti": 2.91, "Ba–Ti": 3.73}, "lowest_mixture_of_other_formulas": [{"formula": "BaTi7O14", "space_group": "P-1", "share_of_atoms": 0.71, "formation_energy_eV_per_atom": -3.322, "structure_is_from": "the Materials Project"}, {"formula": "TiO2", "space_group": "I4_1/amd", "share_of_atoms": 0.29, "formation_energy_eV_per_atom": -3.301, "structure_is_from": "the Materials Project"}], "energy_above_that_mixture_meV_per_atom": 11}, "notes_on_the_results": {"notes": ["Another state ties with parallel spins, which are shown by convention.", "The lowest orders that were compared lie within 1 meV per magnetic atom of each other, so in this method the crystal would order only below about 10 K, if at all, unless other pairs of spins couple more strongly.", "Through its 11 O, Ba shares faces with 3 Ti, edges with 7 Ti, and corners with 10 Ti. Through its 6 O, each Ti shares a face with 0 to 1 Ba, edges with 0 to 2 Ba and 4 Ti, and corners with 0 to 2 Ba and 4 Ti (Ti–O–Ti 123 to 141°).", "The TiO₂ in the mixture lies 8 meV per atom below its usual form, which is in space group P4_2/mnm (COD 9001681).", "The magnetic order is undecided, since the lowest states are too close to rank with confidence.", "The gap depends on the order: in r²SCAN+U and on the same k-points, another state, with opposed spins and no net moment, has a gap that is 0.08 eV wider.", "Occupations of the d shells' natural orbitals, out of 1 for each spin, with U = 1.4 eV on Ti: Ti1, majority 0.30, 0.29, 0.20, 0.16 × 2 and minority 0.29 × 2, 0.16, 0.15 × 2; Ti2, 0.30, 0.29, 0.16 × 3 in both spins; Ti3, majority 0.31, 0.29, 0.23, 0.16, 0.15 and minority 0.29 × 2, 0.15 × 2, 0.14; Ti4, majority 0.81, 0.26, 0.22, 0.13, 0.12 and minority 0.24, 0.22, 0.11 × 2, 0.08. Other sites are left out.", "The electrons with a U may settle in several states, and this is the lowest that a search found in this cell.", "Whether the band gap is direct is left open, since the calculated cell is nearly 5 copies of a smaller one, whose bands it folds together."]}, "run_times": {"relaxation_and_ground_state": ["The learned potential PET-MAD, first guess at the structure, which DFT may not use (62 atoms): 17 s on 4 vCPUs (AMD EPYC).", "r²SCAN+U single point, 51 runs: from 12 s (62 atoms, 18 k-points, light settings) to 5.0 min (124 atoms, 36 k-points, spin-polarised) on 16 vCPUs (AMD EPYC), summing to 64 min.", "r²SCAN+U search for the lowest filling of the orbitals, 2 runs (62 atoms, 4 k-points, spin-polarised, light settings): 33 s to 3.0 min each on 16 vCPUs (AMD EPYC).", "r²SCAN+U relaxation, 3 runs (62 atoms): from 47 s (60 k-points, 2 steps) to 10 min (60 k-points, spin-polarised, 14 steps) on 16 vCPUs (AMD EPYC), summing to 12 min.", "r²SCAN+U single point with band energies, 3 runs (62 atoms, 72 k-points, spin-polarised): from 2.7 min (bands at 30 k-points) to 5.1 min (bands at 147 k-points) on 16 vCPUs (AMD EPYC), summing to 11 min.", "Together these used 24 vCPU-hours."]}}